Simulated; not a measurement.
{"formula": "NdIrIn2", "space_group": "Cmcm", "property": "electric field gradients and quadrupole couplings", "method": {"name": "r²SCAN", "program": "our DFT code", "known_error": "These runs use's own PAW data, which differ from the ground state's."}, "notes": ["The gradients are for atoms at rest. Vzz is the tensor's principal value of largest size. A coupling is the size of eQVzz/h, for the isotope's tabulated quadrupole moment Q (Stone, IAEA, INDC(NDS)-0833, 2021).", "Spin–orbit coupling is left out, which can move the gradients at and beside Ir and In. In our tests it moved some heavy elements' by next to nothing, and Bi's in Bi₂Se₃ by over half.", "In our tests on five metals of lanthanides with 4f in the core, each relaxed in both codes, our DFT code's and VASP's gradients at atoms other than the lanthanide and Pt differed by up to a quarter, and small ones and their asymmetries by more.", "Any hyperfine field from the 4f moments of Nd is left out.", "The remaining notes are on the crystal's structure and ground state.", "Nd is calculated as trivalent, with its 4f electrons held in the core, so their moment and levels are left out. Its PAW file is pslibrary's, regenerated with an added f projector that was set by agreement with VASP.", "The ground state's values with spin–orbit coupling are our DFT code's without it, plus the changes that VASP finds in r²SCAN, since our DFT code can't add it with our PAW files that hold 4f electrons in the core."], "caution": "Some of these results are doubtful; see the notes after them.", "structure": {"cell": {"a": 4.402, "b": 10.41, "c": 7.951}, "sites": [["Nd", "4c", 0, 0.0694, 0.25], ["Ir", "4c", 0, 0.7817, 0.25], ["In", "8f", 0, 0.3539, 0.0517]], "relaxed_in": "r²SCAN", "starting_structure": "a calculated one from the Materials Project"}, "values": {"sites": {"Nd": {"Vzz_1e21_V_per_m2": null}, "Ir": {"Vzz_1e21_V_per_m2": 13.9, "asymmetry": 0.61, "Vzz_axis": "along b (towards a neighbouring Nd)", "isotope": "191Ir", "quadrupole_coupling_size_MHz": 274, "highest_NQR_line_MHz": 145}, "In": {"Vzz_1e21_V_per_m2": 8.87, "asymmetry": 0.34, "isotope": "115In", "quadrupole_coupling_size_MHz": 166, "highest_NQR_line_MHz": 27.3}}}, "ground_state": {"method": "r²SCAN", "program": "our DFT code", "energy_above_hull_meV_per_atom": 0, "magnetic_order_without_4f_moments": "none"}, "notes_on_the_results": {"notes": ["In 10²¹ V/m², Vzz comes out as +16.4 (asymmetry 0.75) at Nd. That isn't given as a value, since the 4f electrons are frozen as a round shell, which leaves out their own gradient.", "By Löwdin's projections in our DFT code, Ir's d orbitals hold 8.21 electrons, and dxy + dx²−y² − (dxz + dyz)/2 − dz² is −0.03, with z along the axis of Vzz. These counts move charge from anions to cations, so they compare only between sites with like neighbours, and to about 0.03 electron. A positive imbalance makes Vzz more positive, but uneven p orbitals, which aren't counted, often outweigh it.", "The gradient at Ir is less sure than the known error says.", "At In, a coarser mesh of k-points may change the gradient by up to a quarter, or by 0.04 × 10²¹ V/m² where it is small."]}, "run_times": {"this_property": ["Our DFT code, r²SCAN single point with electric field gradients (8 atoms, 2,240 k-points): 2.6 min on 4 vCPUs (Intel Xeon).", "Our DFT code, r²SCAN single point with electric field gradients on a coarser k-mesh as a check (8 atoms, 1,024 k-points): 65 s on 4 vCPUs (Intel Xeon).", "Our DFT code, r²SCAN single point (8 atoms, 540 k-points): 28 s on 4 vCPUs (AMD EPYC).", "Together these used 17 vCPU-minutes."]}}